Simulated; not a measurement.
{"formula": "TlYSe2", "space_group": "R-3m", "property": "electric field gradients and quadrupole couplings", "method": {"name": "r²SCAN+rVV10", "program": "dft", "known_error": "In our tests on 74 crystals, 83 quadrupole couplings of various elements lay typically 10% from the measured ones, and within 25% four times in five, though small ones can be far off."}, "notes": ["The gradients are for atoms at rest. Vzz is the tensor's principal value of largest size.", "Spin–orbit coupling is left out, which can move the gradients at and beside Tl. In our tests it moved some heavy elements' by next to nothing, and Bi's in Bi₂Se₃ by over half.", "We haven't compared a gradient at Tl with measurement, so the known error doesn't cover it.", "The remaining notes are on the crystal's structure and ground state.", "The gap in r²SCAN+rVV10 is typically 20 to 30% too narrow, by our tests."], "values": {"sites": {"Tl": {"Vzz_1e21_V_per_m2": -6.2, "asymmetry": 0.0}, "Y": {"Vzz_1e21_V_per_m2": 0.77, "asymmetry": 0.0}, "Se": {"Vzz_1e21_V_per_m2": 2.5, "asymmetry": 0.0, "Vzz_axis": "along c"}}}, "structure": {"cell": {"a": 4.141, "c": 23.077}, "sites": [["Tl", "3a", 0, 0, 0], ["Y", "3b", 0, 0, 0.5], ["Se", "6c", 0, 0, 0.2354]], "relaxed_in": "r²SCAN+rVV10", "starting_structure": "a calculated one from the Materials Project"}, "ground_state": {"method": "r²SCAN+rVV10", "program": "dft", "energy_above_hull_meV_per_atom": 0, "magnetic_order": "none"}, "notes_on_the_results": {"notes": ["By Löwdin's projections, Se's p orbital along the axis of Vzz holds 1.54 electrons, and the two across it 1.59 each on average. These counts move charge from anions to cations, so they compare only between sites with like neighbours, and to about 0.03 electron. In our tests an imbalance of under 0.2 electron followed the gradient poorly."]}, "run_times": {"this_property": ["r²SCAN+rVV10 single point with electric field gradients (4 atoms, 392 k-points): 10 s on 4 vCPUs (Intel Xeon).", "r²SCAN+rVV10 single point (4 atoms, 392 k-points): 9 s on 4 vCPUs (AMD EPYC).", "Together these used 76 vCPU-seconds."]}}